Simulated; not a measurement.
{"formula": "Nb2NiPd9", "space_group": "P4/mmm", "property": "relaxed structure and formation energy", "method": {"name": "r²SCAN", "program": "dft", "known_error": "On magnetic metals in our tests, it missed measured formation enthalpies by 0.08 eV per atom and volumes by 2% on average. Its competing phases and elements may have used any of our builds. Put on one zero, their energies agreed within 0.13 meV per atom in nine of ten, but about one magnetic run in fifty ended in another state."}, "notes": ["A learned potential took the relaxation's first steps, and DFT finished it. No distortion of lower symmetry was looked for, except any that an order of spins or orbitals brings, so the crystal may be unstable against one.", "The hull is built from a list of measured and predicted phases of these elements, in the same method. Most of those were relaxed by a learned potential and then loosely by DFT, which in a few left the potential's cell as it was.", "In our tests the cohesive energies of 22 transition metals missed by 0.4 eV per atom on average, and a compound carries its elements' errors in proportion.", "The states at the Fermi level are averaged over about 0.1 eV.", "A label such as Pd1 counts that element's sites, in the structure's order.", "The formation energy is relative to bcc Nb, ferromagnetic fcc Ni and fcc Pd (ferromagnetic in r²SCAN, unlike the real metal; the moments lower that metal by about 10 meV per Pd atom).", "Our list of phases has no other structure of this formula, so none was compared.", "r²SCAN can give a metal moments that are too large, or that the real one lacks, and can choose the wrong order."], "values": {"formation_energy_eV_per_atom": -0.309, "energy_above_hull_meV_per_atom": 39, "cohesive_energy_eV_per_atom": 4.84, "band_gap_eV": 0.0, "states_at_fermi_level_per_eV_per_atom": 0.37, "unenhanced_sommerfeld_coefficient_mJ_per_K2_per_mol_of_atoms": 0.87, "density_g_per_cm3": 11.14, "volume_Å3_per_atom": 14.93, "magnetic_order": "antiferromagnetic", "kind_of_order_is_decided_in_this_method": true, "net_moment_μB_per_formula_unit": 0.0, "dimensions_of_bonding": 3, "is_polar": false, "nearest_neighbours_Å": {"Nb–Pd": 2.67, "Pd–Pd": 2.75, "Ni–Pd": 2.77}, "neighbours": {"Nb": "12 Pd (4 at 2.67, 4 at 2.77 and 4 at 2.85 Å) [cuboctahedron]", "Ni": "12 Pd at 2.77 Å [cuboctahedron]", "Pd1": "8 Pd at 2.77 Å and 4 Ni at 2.77 Å [cuboctahedron]", "Pd2": "8 Pd (4 at 2.75 and 4 at 2.77 Å) and 4 Nb at 2.85 Å [cuboctahedron]", "Pd3": "8 Pd (4 at 2.75 and 4 at 2.77 Å) and 4 Nb at 2.77 Å [cuboctahedron]", "Pd4": "2 Nb at 2.67 Å, 2 Ni at 2.77 Å and 8 Pd at 2.77 Å [cuboctahedron]"}, "shortest_distances_of_other_pairs_Å": {"Nb–Ni": 3.77, "Nb–Nb": 3.91, "Ni–Ni": 3.91}, "lowest_mixture_of_other_formulas": [{"formula": "NbPd5", "space_group": "Cmmm", "share_of_atoms": 0.875, "formation_energy_eV_per_atom": -0.357, "structure_is_from": "Alexandria"}, {"formula": "NbNi4Pd", "space_group": "F-43m", "share_of_atoms": 0.125, "formation_energy_eV_per_atom": -0.281, "structure_is_from": "Alexandria"}], "energy_above_that_mixture_meV_per_atom": 39}, "structure": {"cell": {"a": 3.913, "c": 11.704}, "sites": [["Nb", "2g", 0, 0, 0.3224], ["Ni", "1a", 0, 0, 0], ["Pd", "1c", 0.5, 0.5, 0], ["Pd", "2e", 0, 0.5, 0.5], ["Pd", "2h", 0.5, 0.5, 0.3349], ["Pd", "4i", 0, 0.5, 0.1669]], "relaxed_in": "r²SCAN", "before_relaxation": {"source": "a calculated one from the Alexandria database", "space_group": "P4/mmm", "cell": {"a": 3.959, "c": 11.776}, "sites": [["Nb", "2g", 0, 0, 0.322], ["Ni", "1a", 0, 0, 0], ["Pd", "1c", 0.5, 0.5, 0], ["Pd", "2e", 0, 0.5, 0.5], ["Pd", "2h", 0.5, 0.5, 0.3343], ["Pd", "4i", 0, 0.5, 0.1663]]}}, "run_times": {"relaxation_and_ground_state": ["The learned potential PET-OMat, first guess at the structure, which DFT may not use (12 atoms): 10 s on 4 vCPUs (AMD EPYC).", "r²SCAN single point, 6 runs (12 atoms): from 14 s (50 k-points, spin-polarised) to 47 s (256 k-points, spin-polarised, light settings) on 4 vCPUs (Intel Xeon), summing to 3.1 min.", "r²SCAN single point, 7 runs (spin-polarised): from 10 s (24 atoms, 100 k-points, light settings) to 1.9 min (24 atoms, 270 k-points) on 16 vCPUs, summing to 3.6 min.", "r²SCAN relaxation, 2 runs (spin-polarised, 5 steps): 16 s (12 atoms, 196 k-points) and 76 s (24 atoms, 120 k-points) on 16 vCPUs (Intel Xeon).", "r²SCAN single point with band energies (24 atoms, 270 k-points, bands at 120 k-points, spin-polarised): 99 s on 16 vCPUs (AMD EPYC).", "Together these used 2.0 vCPU-hours."]}}